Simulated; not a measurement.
{"formula": "GaN", "space_group": "P6_3mc", "property": "point defect", "of": {"defect": "Ga vacancy"}, "method": {"name": "HSE06 supercell at one k-point, with the atoms relaxed from where r²SCAN left them after a search in PBEsol, and corrected for its size, with r²SCAN's changes of energy in a larger supercell of 140 atoms", "program": "VASP 6.6.1, with our DFT code for the band gap and the permittivities, and pydefect 0.10.1 for the correction", "known_error": "This sort of defect wasn't checked systematically, but donors' levels deeper than 0.1 eV were 0.3 eV from measured ones on average, and anion vacancies' 0.5 eV; it binds localised holes less deeply than our study in r²SCAN, by up to 2 eV in the widest gaps; those tests had no larger supercell and no relaxation in the hybrid."}, "notes": ["Charges from +3 to −3 were calculated, in a supercell of 72 atoms whose images lie 9.5 Å apart. There, at one mean-value k-point, away from Γ, VASP relaxed 43 defect structures with PBEsol, and then, with r²SCAN, the best at each charge that the defect held. A relaxation stops, often at its first step in the second functional, once it is predicted to gain under 4 meV more in the first or 8 meV in the second, and that gain is counted. One that runs out of steps may have up to 50 meV left. The size correction (after Kumagai and Oba) uses a static permittivity of 9.6 to 10.6 by axis.", "VASP then relaxed the perfect cell and eight of the defect's structures in HSE06, on the same lattice. The perfect cell's atoms hardly moved. The valence-band top is the perfect cell's highest level, moved by r²SCAN's step from its k-point to the true top, and the gap of 3.2 eV is HSE06's by our DFT code.", "At a charge of −1 or above, the vacancy's holes can bond the anions around it in many ways. So further starting structures brought those anions together, or moved one towards the empty site. The most promising new structures, if any, were also relaxed in r²SCAN, and count where it finds them clearly lower. A still lower one isn't ruled out.", "The remaining notes are on the crystal's structure and ground state.", "The gap in r²SCAN is typically 20 to 30% too narrow, by our tests."], "caution": "Some of these results are doubtful; see the notes after them.", "structure": {"cell": {"a": 3.183, "c": 5.183}, "sites": [["Ga", "2b", "1/3", "2/3", 0], ["N", "2b", "1/3", "2/3", 0.3768]], "relaxed_in": "r²SCAN", "starting_structure": "a calculated one from the Materials Project"}, "values": {"host_band_gap_eV": 3.2, "stable_charges": null, "transition_levels": [{"charges": "+3/0", "above_valence_band_eV": null, "below_conduction_band_eV": null}, {"charges": "0/-1", "above_valence_band_eV": 1.55, "below_conduction_band_eV": 1.65}, {"charges": "-1/-2", "above_valence_band_eV": 1.91, "below_conduction_band_eV": 1.29}, {"charges": "-2/-3", "above_valence_band_eV": 2.19, "below_conduction_band_eV": 1.0}], "capture_of_a_carrier": {"charge_before": 0, "captures": "electron", "zero_phonon_line_eV": 1.65, "relaxation_energy_eV": 0.49, "mean_phonon_energy_meV": 47, "huang_rhys_factor": null, "classical_barrier_to_nonradiative_capture_eV": null, "emission_peak_if_radiative_eV": 1.16, "emission_width_at_300_K_eV": 0.42}}, "ground_state": {"method": "r²SCAN", "program": "our DFT code", "energy_above_hull_meV_per_atom": 0, "magnetic_order": "none"}, "notes_on_the_results": {"notes": ["The study in r²SCAN has these doubts. The closed shell at a charge of +1 came out unstable beside a stable open one, from whose structure it wasn't started. So a lower form or spin of it may have been missed, and its energy and levels aren't settled. The hybrid started only from its structures, so a level beside a charge of +1 isn't settled here either.", "A hybrid can put a charge's structures and spins in another order than r²SCAN does, and tends to favour bonds between anions. So any other one that r²SCAN had relaxed was to be repeated too, if by r²SCAN's differences of energy it would come within 0.5 eV of being stable in HSE06, or within 0.8 eV where it has more such bonds than r²SCAN's choice. That added one relaxation, at a charge of +1, but that changes none of the stable states. These states were compared only in the first supercell.", "With r²SCAN, VASP also relaxed the states that are stable or nearly so in a larger supercell, of 140 atoms whose images lie 12.2 Å apart, and corrected them likewise. That changed their energies by −0.18 eV at +3, +0.01 eV at +2, +0.16 eV at +1, +0.18 eV at 0, +0.23 eV at −1, +0.15 eV at −2 and −0.25 eV at −3. HSE06 wasn't run in that cell, and its energies at those charges are given the same changes. A still larger cell might move a level by up to as much again, either way.", "As the Fermi level rises through the gap, the defect's charge seems to go from +3 to 0, then −1, then −2, then −3. (+3/0) isn't settled, and came out 0.90 eV above the valence-band top and 2.29 eV below the conduction-band bottom. It takes more than one electron at once (negative U), and there the charge +2 lies 0.08 eV higher and +1 lies 0.35 eV higher. (0/−1) lies 1.55 eV above the valence-band top and 1.65 eV below the conduction-band bottom. (−1/−2) lies 1.91 eV above the valence-band top and 1.29 eV below the conduction-band bottom. (−2/−3) lies 2.19 eV above the valence-band top and 1.00 eV below the conduction-band bottom.", "Counting from the valence-band top, the study from r²SCAN's energies, in the same gap, has (+3/0) at 0.65 eV; (0/−1) at 1.53 eV; (−1/−2) unsettled at 1.88 eV; (−2/−3) at 2.35 eV. That study's energy at a charge of −2 isn't plain r²SCAN's, whose self-interaction tends to spread a carrier. The trapped hole's energy is taken from its orbital, as calculated in the same structure without that carrier. Not all of that study's levels are settled.", "At a charge of −3, its 4 nearest N (at first 1.95 Å away) move about 0.15 Å outwards. At a charge of −2, with one unpaired electron and 66% of the atoms' spin on one N, its 4 nearest N (at first 1.95 Å away) move about 0.15 Å outwards. At a charge of −1, with two unpaired electrons and 79% of the atoms' spin on three N, its 4 nearest N (at first 1.95 Å away) move about 0.2 Å outwards. At a charge of 0, with three unpaired electrons and 82% of the atoms' spin on four N, its 4 nearest N (at first 1.95 Å away) move about 0.2 Å outwards. At a charge of +3, one N atom nearby moves 2.1 Å, into the empty site, and then has 3 N at 1.54 Å.", "At a charge of +1 it can rearrange, but the best such structure that was found misses being stable by 0.35 eV where it comes nearest: one N atom nearby moves 2.2 Å, into the empty site, and then has 2 N at 1.34 Å.", "The defect's own relaxation in HSE06 gained 0.02 eV at +3, 0.02 eV at +2, 0.19 eV at +1, 0.01 eV at 0, 0.07 eV at −1, 0.04 eV at −2 and 0.02 eV at −3. With self-interaction taken out, the study in r²SCAN traps a hole 2.35 eV from the valence-band top, at a charge of −2. Methods can differ by half an eV or more on such a carrier, even on one structure.", "At a charge of 0 the defect can capture an electron from the conduction-band bottom, which frees 1.65 eV. The atoms then move, by 1.5 amu^½ Å in mass-weighted distance, and give 0.49 eV to phonons, so the emission peaks at 1.16 eV. Of that relaxation, 0.16 eV is the correction for the cell's size, mostly for the ions' polarisation beyond it. The motion and its forces are only those within the cell. By the forces that set off that motion, the phonons' mean energy is 47 meV. That makes the band 0.36 eV wide at half its height in the cold, and 0.42 eV at 300 K. The classical barrier to capture and the Huang–Rhys factor are too sensitive to the small forces that were left on the initial structure to be given. Any error in HSE06's gap passes into these energies. Stiff modes rule the phonons' mean energy, so a Huang–Rhys factor made from it would be a lower bound. In our one test, HSE06 put the emission of C in GaN 0.6 eV too low.", "Each charge's spin was chosen at a k-point that splits degenerate levels, and in PBEsol unless another came close there, so a higher one may be the true one. At a charge of +3 it has in effect become N on Ga's site beside a vacancy of N. No barrier to that change was calculated, so a plain vacancy may persist, with other levels. Only the nearest neighbours are listed, so longer bonds may be left out.", "HSE06 often makes so wide a gap too narrow, by a few tenths of an eV or, in the widest, by over 2 eV, so levels may lie further from one edge or both than is given, and one just inside the true gap may be missed."]}, "run_times": {"this_property": ["Our DFT code, r²SCAN single point (4 atoms, 245 k-points): 5 s on 4 vCPUs (AMD EPYC).", "Our DFT code, HSE06 single point (4 atoms, 245 k-points): 9 s on 16 vCPUs (AMD EPYC).", "Our DFT code, r²SCAN single point with band energies (4 atoms, 486 k-points, bands at 4 k-points): 3 s on 4 vCPUs (AMD EPYC).", "Our DFT code, r²SCAN DFPT Γ-point phonons, permittivity and Born charges with their ground state (4 atoms, 486 k-points, further k-points of its own for the field's response): 17 s on 4 vCPUs (AMD EPYC).", "pydefect, finite-size charge corrections, 68 runs: 1 to 4 s each on 4 vCPUs, summing to 2.8 min.", "Its runs, timed or not, include those on the perfect crystal, and the semilocal search for the defect's structures."]}}